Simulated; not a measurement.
{"material": "amorphous Hf₆₂Al₂₄La₁₄ oxide", "family": "amorphous high-κ oxides", "design": {"base": "Hf", "second": "La", "second_percent": 14, "third": "Al", "third_percent": 24, "fourth": null, "fourth_percent": 0, "nitrogen": 0}, "nominal_atomic_percent": {"Al": 8.54, "Hf": 22.06, "La": 4.98, "O": 64.41}, "method": "One cell of this glass, which learned potentials quenched from the melt and DFT then relaxed. One cell's values scatter about the glass's. Springs kept the hot anions from pairing. So fast a quench leaves more disorder than a real glass has, and the composition may really crystallise or unmix. VASP then calculated the cells in r²SCAN+rVV10 at one k-point, without spin. A cell counts as relaxed if no force is over 0.15 eV/Å. A learned potential proposes how the ions follow a strain or a field, and directions in which it slides are pinned. That can leave one cell's modulus a fifth too high. The moduli are Voigt's averages, an upper bound. Neighbours are counted within 1.32 times the cation's usual distance to its three nearest anions, and their means are over the cations. The mean bond length averages each kind of bond's median. The formation energy is from the elements' crystals and molecules, whose runs had their own cutoff and k-meshes, with no correction. The electrons' responses are plain r²SCAN's. The spectrum is of independent electrons on a finer mesh, with the empty bands raised by HSE06's shift. Tauc's line is fitted where α is 30,000 to 200,000 per cm, and no gap is given where it ends well below the cells' lowest transitions. The index is at 633 nm, from ε∞ in a finite field, with that spectrum's dispersion.", "check_against_measurements": {"summary": "Against measurements on dense films and bulk glasses of oxides and oxynitrides, this method's mean error, and its root-mean-square error in a change, were: density 1% low and 5% (45 cases); Young's modulus 18% low and 21% (29 cases); index 1% high and 3% (34 cases); dielectric constant κ 3% low and 37% (76 cases); Tauc gap 13% low and 23% (31 cases, and 1 with no value). Over amorphous materials of all sorts, they were 1% high and 2% for 50 bond lengths, and 1% high and 13% for 53 coordination numbers. No formation energy or thermal conductivity was compared.", "properties": {"density": {"bar": "met", "least_change_taken_as_resolved": "12%"}, "Young's modulus": {"bar": "missed, with an error in a change of 21% (23% among films), against a bar of 11% and 64% for predicting no change", "least_change_taken_as_resolved": "26%"}, "refractive index": {"bar": "missed, with an error in a change of 4.1% among films, against a bar of 3.5% and 19% for predicting no change", "least_change_taken_as_resolved": "7%"}, "dielectric constant κ": {"bar": "missed, with an error in a change of 37% (45% among films), against a bar of 15% and 90% for predicting no change", "least_change_taken_as_resolved": "57%"}, "Tauc gap": {"bar": "missed, with an error in a change of 23%, against a bar of 9% and 39% for predicting no change", "least_change_taken_as_resolved": "26%"}, "mean bond length": {"bar": "missed, with an error in a change of 2.7% among films, against a bar of 2% and 22% for predicting no change", "least_change_taken_as_resolved": "4%"}, "mean coordination number": {"bar": "missed, with an error in a change of 13% (15% among films), against a bar of 10% and 69% for predicting no change", "least_change_taken_as_resolved": "17%"}}}, "atoms_in_the_cell": {"Al": 9, "Hf": 22, "La": 5, "O": 65}, "density_g_per_cm3": 7.773, "youngs_modulus_gpa": 132.165, "mean_coordination": 6.222, "mean_bond_length_angstrom": 2.13, "formation_energy_ev_per_atom": -3.63, "bulk_modulus_gpa": 120.311, "shear_modulus_gpa": 50.18, "failures": [], "structure_from_the_learned_potential": {"cubic_cell_side_angstrom": 10.828, "positions_angstrom": {"Al": [[0.603, 4.871, 7.669], [5.744, 3.584, 6.465], [7.292, 8.427, 7.57], [9.302, 2.267, 9.621], [10.29, 10.203, 7.832], [1.504, 3.469, 9.947], [1.321, 1.403, 8.168], [9.711, 7.647, 7.272], [9.857, 10.302, 2.756]], "Hf": [[1.332, 0.649, 5.304], [6.354, 1.278, 0.638], [1.489, 5.79, 1.876], [3.329, 5.667, 8.307], [6.737, 9.304, 2.54], [10.047, 5.527, 4.638], [7.043, 1.397, 3.867], [8.368, 4.983, 8.072], [2.458, 9.405, 7.807], [9.089, 6.867, 2.009], [1.142, 0.434, 0.216], [8.838, 9.567, 10.421], [4.08, 4.023, 0.782], [4.786, 9.336, 5.257], [6.194, 7.195, 10.496], [4.68, 6.664, 2.483], [9.514, 2.524, 6.012], [7.438, 4.141, 0.24], [4.372, 1.969, 9.28], [7.082, 4.515, 3.553], [0.245, 6.972, 10.026], [3.174, 8.466, 10.708]], "La": [[1.425, 8.205, 4.645], [7.098, 0.589, 7.632], [3.121, 4.345, 4.783], [3.384, 1.141, 2.719], [10.315, 2.83, 2.303]], "O": [[0.395, 10.195, 3.872], [4.878, 8.274, 0.978], [2.535, 0.614, 7.126], [1.451, 7.63, 0.704], [3.525, 3.962, 9.456], [2.6, 2.097, 4.749], [2.005, 7.727, 8.966], [8.758, 0.867, 2.932], [5.951, 9.298, 6.923], [5.932, 2.98, 4.753], [10.815, 1.981, 4.605], [8.723, 8.927, 2.837], [9.115, 0.281, 9.111], [10.109, 4.467, 6.457], [10.59, 5.708, 0.83], [5.764, 0.405, 2.386], [0.054, 2.265, 10.431], [8.707, 2.59, 7.964], [10.185, 6.107, 8.271], [8.039, 6.903, 7.262], [6.785, 2.874, 2.23], [7.97, 1.36, 5.649], [10.739, 1.021, 6.962], [2.834, 6.562, 3.429], [10.262, 10.315, 0.938], [5.738, 5.339, 1.069], [3.805, 3.614, 2.67], [4.247, 1.849, 0.617], [1.892, 3.956, 0.818], [5.225, 8.292, 3.633], [9.304, 7.708, 0.171], [7.181, 8.588, 9.359], [7.048, 7.427, 1.639], [10.173, 8.57, 8.841], [8.773, 9.36, 7.041], [7.277, 4.338, 6.595], [7.329, 10.194, 0.743], [3.369, 6.003, 1.009], [4.463, 4.754, 6.878], [10.489, 7.098, 5.792], [5.852, 0.644, 9.629], [2.348, 1.726, 9.682], [5.814, 3.183, 10.331], [4.516, 6.952, 9.428], [3.394, 8.335, 6.379], [5.429, 5.538, 3.928], [8.826, 3.644, 4.288], [10.803, 6.939, 3.137], [1.962, 5.528, 6.763], [8.161, 2.113, 0.171], [7.109, 5.635, 9.599], [5.338, 2.208, 7.499], [0.866, 10.631, 9.005], [8.364, 4.9, 1.855], [9.042, 4.116, 9.834], [6.461, 10.355, 4.477], [0.727, 4.58, 3.529], [1.204, 1.415, 1.941], [0.736, 9.47, 6.621], [3.131, 10.271, 4.57], [3.64, 9.815, 9.319], [1.391, 5.258, 9.353], [8.317, 6.193, 3.943], [1.0, 3.168, 8.12], [2.585, 10.116, 0.935]]}}, "structure_relaxed_by_dft": {"cubic_cell_side_angstrom": 10.804, "positions_angstrom": {"Al": [[0.605, 4.868, 7.654], [5.743, 3.575, 6.444], [7.254, 8.4, 7.546], [9.277, 2.249, 9.599], [10.271, 10.182, 7.815], [1.506, 3.462, 9.926], [1.312, 1.4, 8.162], [9.673, 7.633, 7.262], [9.838, 10.274, 2.745]], "Hf": [[1.328, 0.647, 5.294], [6.337, 1.266, 0.635], [1.491, 5.78, 1.871], [3.329, 5.66, 8.282], [6.717, 9.279, 2.538], [10.024, 5.513, 4.631], [7.029, 1.396, 3.846], [8.359, 4.959, 8.057], [2.46, 9.385, 7.804], [9.064, 6.851, 2.008], [1.156, 0.42, 0.223], [8.817, 9.547, 10.4], [4.078, 4.02, 0.754], [4.767, 9.316, 5.234], [6.199, 7.186, 10.475], [4.674, 6.644, 2.472], [9.484, 2.525, 5.998], [7.419, 4.123, 0.241], [4.358, 1.943, 9.242], [7.064, 4.509, 3.56], [0.232, 6.951, 10.009], [3.168, 8.421, 10.695]], "La": [[1.417, 8.181, 4.643], [7.09, 0.567, 7.603], [3.121, 4.352, 4.769], [3.389, 1.161, 2.718], [10.312, 2.843, 2.288]], "O": [[0.399, 10.169, 3.856], [4.877, 8.255, 0.983], [2.542, 0.624, 7.128], [1.428, 7.619, 0.714], [3.504, 3.944, 9.426], [2.6, 2.103, 4.747], [1.994, 7.716, 8.96], [8.745, 0.868, 2.917], [5.916, 9.278, 6.91], [5.918, 2.978, 4.731], [10.792, 1.974, 4.598], [8.709, 8.898, 2.824], [9.099, 0.289, 9.09], [10.093, 4.461, 6.45], [10.557, 5.692, 0.839], [5.742, 0.401, 2.387], [0.055, 2.249, 10.404], [8.675, 2.59, 7.945], [10.156, 6.094, 8.257], [8.008, 6.878, 7.254], [6.764, 2.865, 2.214], [7.947, 1.359, 5.628], [10.71, 1.019, 6.957], [2.826, 6.546, 3.415], [10.24, 10.285, 0.933], [5.726, 5.322, 1.067], [3.785, 3.638, 2.647], [4.242, 1.849, 0.602], [1.882, 3.955, 0.815], [5.204, 8.27, 3.618], [9.259, 7.679, 0.161], [7.167, 8.579, 9.331], [7.027, 7.398, 1.643], [10.151, 8.555, 8.827], [8.746, 9.337, 7.03], [7.282, 4.328, 6.544], [7.302, 10.161, 0.742], [3.36, 6.017, 0.974], [4.474, 4.752, 6.869], [10.458, 7.084, 5.79], [5.851, 0.643, 9.598], [2.338, 1.717, 9.674], [5.796, 3.177, 10.293], [4.514, 6.938, 9.408], [3.378, 8.303, 6.359], [5.417, 5.536, 3.932], [8.817, 3.638, 4.276], [10.779, 6.913, 3.139], [1.958, 5.532, 6.744], [8.144, 2.106, 0.171], [7.1, 5.621, 9.584], [5.332, 2.202, 7.472], [0.869, 10.597, 8.991], [8.347, 4.884, 1.854], [9.038, 4.1, 9.813], [6.449, 10.323, 4.469], [0.733, 4.568, 3.531], [1.217, 1.412, 1.935], [0.742, 9.464, 6.605], [3.115, 10.258, 4.557], [3.64, 9.797, 9.317], [1.386, 5.251, 9.337], [8.29, 6.185, 3.939], [0.995, 3.163, 8.106], [2.585, 10.074, 0.948]]}}, "run_times": ["melt and quench on the learned potential PET-MAD-S 1.6 (with VASP's single points, to correct its pressure), 6 runs (96 to 104 atoms): 3,396 to 7,679 s each on 4 vCPUs (AMD EPYC, Intel Xeon).", "r²SCAN+rVV10 relaxation in VASP, 6 runs (96 to 104 atoms): 369 to 1,918 s each on 16 vCPUs (AMD EPYC, Intel Xeon).", "r²SCAN response to a field in VASP, 4 runs (96 to 104 atoms): 1,145 to 2,404 s each on 16 vCPUs (AMD EPYC, Intel Xeon).", "r²SCAN+rVV10 force constants in VASP, 4 runs (96 to 104 atoms): 622 to 1,800 s each on 16 vCPUs (AMD EPYC, Intel Xeon).", "r²SCAN+rVV10 elastic constants in VASP, 6 runs (96 to 104 atoms): 1,087 to 6,030 s each on 16 vCPUs (AMD EPYC).", "HSE06 levels in VASP, 4 runs (96 to 104 atoms): 297 to 467 s each on 16 vCPUs (AMD EPYC).", "r²SCAN optical spectrum in VASP, 4 runs (96 to 104 atoms): 729 to 2,515 s each on 16 vCPUs (AMD EPYC, Intel Xeon)."]}